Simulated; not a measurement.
{"molecule": "Ga(vinyl)", "what": "The cross section and rate for the ionisation of vinylgallium by electrons, with its polarisability, in the gas", "formula": "C2H3Ga", "ligands": {"vinyl": "vinyl"}, "about": "Each species is calculated as one molecule in vacuum, in its lowest form found. Molecules are chosen to fill series, and some have never been made.", "series": ["The ions of M(vinyl), in the gas", "The ions of GaX, in the gas", "The ions of GaMeₙ(vinyl), in the gas", "The ions of Ga(vinyl)ₙ, in the gas"], "method": {"structure": "The lowest form found of the neutral, a singlet, from starts that the learned potential OrbMol-v2 proposed. It was relaxed in ωB97X-D3(BJ), in PySCF.", "cross_section": "The binary-encounter-Bethe (BEB) model of Kim and Rudd (Phys. Rev. A 50, 3954), a formula with no fitted constant, on the binding and kinetic energies of Hartree–Fock orbitals from PySCF 2.15.1. Those are in def2-TZVP. The level with the largest share (98%) of the orbital that ωB97X-D3(BJ)'s ion lacks is moved to ωB97M-V's vertical ionisation energy, as is any that lies above that, and the others keep Hartree–Fock's energies, which are often too deep. The rates depend strongly on those levels, so they're rougher than the peak. It's the total over all the ions that a collision gives, but leaves out excitation followed by autoionisation. Orbitals of like energies are listed together. Atoms beyond Ne have that basis uncontracted, and SBKJC core potentials, after Huo and Kim (Chem. Phys. Lett. 319, 576). Ionisation from those cores is left out.", "on_G₀W₀'s_levels": "The same sum, on ωB97X-D3(BJ)'s orbitals in that basis, with their binding energies from PySCF's G₀W₀ (density-fitted, by analytic continuation), and with no level moved. Each estimates a band of the photoelectron spectrum, without spin–orbit coupling, though beyond about 20 eV a real band often breaks up into satellites. Levels that DFT puts deeper than 40 eV only keep DFT's energies, and are marked so. A level's make-up is Löwdin's, in the free atoms' orbitals.", "dipole_and_polarisability": "ωB97M-V without its VV10 term, in PySCF, with all electrons in x2c-TZVPPall and diffuse functions. The polarisability is the electronic part alone, from the dipole in small static fields."}, "checks_against_measurements": ["On 13 measured peak cross sections of main-group molecules (etchants, CO2 and halides of Si, Ga, Ge and Sn), BEB on Hartree–Fock's levels is off by a mean of 1.54 Å² (20.6%), and it misses the limits that were set beforehand (20% in values, 50% in their differences, and 85% of those with the right sign). Its mean signed error is -9.8%, and its largest is 3.71 Å². Its differences between related molecules are 38% off, and 10 of the 11 that are clearly not zero have the right sign. On those 13, BEB on G₀W₀'s levels is off by 22.7%, and misses the limits too. On 7 more (alcohols, oxides of nitrogen and C2H2), which are too few to judge, the two are off by 12.5% and 20.6%, or 16.1% and 19.5% with a rough value for SiMe4.", "The rates, and the cross sections away from the peak, aren't checked.", "On 240 measured photoelectron bands up to 20 eV, of 50 small closed-shell molecules with no metal (matched in order), G₀W₀ is off by a mean of 0.24 eV (1.6%) and at most 1.0 eV, which passes the limit of 3% that was set beforehand. On 58 measured first bands of closed shells, many with heavy atoms, G₀W₀ is off by a mean of 0.15 eV (1.3%) and at most 0.5 eV, which passes the limit of 3% that was set beforehand. Radicals' aren't checked.", "On 16 measured polarisabilities (of hydrides, halides, three metallocenes and OsO4), ωB97M-V is off by a mean of 0.31 Å³ (3.6%), which passes the limit of 6% that was set beforehand, as do its trends. It had no case like this one, so this counts as unchecked."], "vertical_ionisation_energy_eV": {"ωB97M-V": 8.08, "PBE0-D3(BJ)": 7.96, "r²SCAN-D4": 7.95, "B2GP-PLYP-D3(BJ)": 8.04, "CCSD(T)": 8.15}, "Hartree–Fock_orbitals_[binding_eV,kinetic_eV,electrons]": [[8.0, 24.7, 2, "moved to the ionisation energy"], [10.2, 25.2, 2], [12.8, 26.6, 2], [15.2, 33.1, 2], [17.2, 26.1, 2], [20.8, 34.3, 2], [27.8, 46.1, 2], [31.4, 351.2, 10], [122.6, 166.7, 6], [178.6, 88.7, 2], [305.3, 435.9, 4]], "BEB_cross_section_Å²": {"10 eV": 0.504, "12 eV": 1.26, "15 eV": 2.42, "20 eV": 4.24, "30 eV": 6.59, "50 eV": 8.32, "70 eV": 8.55, "100 eV": 8.15, "200 eV": 6.42, "500 eV": 3.88, "1000 eV": 2.42}, "its_peak": {"eV": 66, "Å²": 8.55}, "BEB_rate_coefficient_for_Maxwellian_electrons_m³_per_s": {"kT = 2 eV": {"value": 6.3e-16, "with_the_methods'_highest_and_lowest_ionisation_energies": [6e-16, 6.7e-16]}, "kT = 3 eV": {"value": 3.6e-15, "with_the_methods'_highest_and_lowest_ionisation_energies": [3.5e-15, 3.8e-15]}, "kT = 5 eV": {"value": 1.8e-14, "with_the_methods'_highest_and_lowest_ionisation_energies": [1.7e-14, 1.8e-14]}, "kT = 10 eV": {"value": 7.3e-14, "with_the_methods'_highest_and_lowest_ionisation_energies": [7.2e-14, 7.4e-14]}}, "on_G₀W₀'s_levels": {"G₀W₀_levels_[binding_eV,kinetic_eV,electrons,make-up]": [[8.1, 29.2, 2, "31% Ga 4s, 30% Ga 4p"], [10.2, 27.5, 2, "95% C 2p"], [12.4, 26.5, 2, "39% Ga 4s, 36% C 2p"], [13.9, 33.8, 2, "63% C 2p, 21% H 1s"], [15.8, 26.7, 2, "66% C 2p, 22% H 1s"], [18.6, 36.1, 2, "32% C 2s, 32% H 1s"], [24.0, 109.0, 2, "50% C 2s, 21% Ga 3d"], [25.8, 295.7, 2, "82% Ga 3d"], [26.0, 351.5, 8, "99% Ga 3d"], [104.7, 165.6, 6, "100% Ga 3p", "DFT's"], [155.6, 87.9, 2, "100% Ga 3s", "DFT's"], [279.3, 435.4, 4, "99% C 1s", "DFT's"]], "BEB_cross_section_Å²": {"10 eV": 0.44, "12 eV": 1.13, "15 eV": 2.34, "20 eV": 4.31, "30 eV": 6.85, "50 eV": 8.71, "70 eV": 8.98, "100 eV": 8.6, "200 eV": 6.85, "500 eV": 4.2, "1000 eV": 2.64}, "its_peak": {"eV": 68, "Å²": 8.98}, "BEB_rate_coefficient_for_Maxwellian_electrons_m³_per_s": {"kT = 2 eV": 5.8e-16, "kT = 3 eV": 3.4e-15, "kT = 5 eV": 1.7e-14, "kT = 10 eV": 7.4e-14}, "agreement": "Its first level, at 8.12 eV, is 1% above ωB97M-V's vertical ionisation energy. Its peak is 5% above that on Hartree–Fock's levels, and its rate at kT = 3 eV is 5% below theirs."}, "in_ωB97M-V": {"dipole_moment_D": 0.47, "mean_polarisability_Å³": 9.38}, "atoms_in_ωB97X-D3(BJ)_Å": "Ga 0.000 0.000 0.000; C 1.794 -1.804 1.114; C 0.558 -1.844 0.606; H 2.363 -0.870 1.164; H 2.322 -2.671 1.510; H 0.051 -2.808 0.588", "run_times": ["ωB97X-D3(BJ) relaxations of a neutral species, with its vibrations, and its single points in four functionals and with spin–orbit coupling, and its ions at that structure, its Hartree–Fock orbitals and its dipole in small fields, in PySCF (6 atoms): 286 s on 4 vCPUs (AMD EPYC).", "ωB97X-D3(BJ) single points of a neutral and its cation, with the neutral's Hartree–Fock orbitals and G0W0 levels, in PySCF (6 atoms): 30 s on 4 vCPUs (AMD EPYC)."]}